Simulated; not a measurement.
{"formula": "Na6O(AsO4)I", "space_group": "F-43m", "property": "band gap", "method": {"name": "HSE06, without phonons or spin–orbit coupling, but for the values that name the coupling", "program": "dft", "known_error": "In our tests on 150 semiconductors to which it gave 1 to 4 eV, HSE06 missed the measured gap by 0.3 eV on average, and was up to about 1 eV too narrow in ionic ones."}, "notes": ["The change that spin–orbit coupling makes to the gap is from HSE06 made self-consistent with it."], "structure": {"cell": {"a": 9.616}, "sites": [["Na", "24f", 0.2344, 0, 0], ["As", "4c", 0.25, 0.25, 0.25], ["O", "4a", 0, 0, 0], ["O", "16e", 0.3521, 0.3521, 0.3521], ["I", "4d", 0.75, 0.75, 0.75]], "relaxed_in": "r²SCAN", "starting_structure": "a calculated one, made by putting other elements into a structure from the Materials Project or the Crystallography Open Database and relaxing it with the learned potential PET-OMat"}, "values": {"band_gap_eV": 3.63, "gap_type": "indirect", "valence_top_at": "W", "conduction_bottom_at": "Γ", "least_direct_gap_eV": 3.69, "least_direct_gap_at": "Γ", "band_gap_with_spin_orbit_eV": 3.61, "least_direct_gap_with_spin_orbit_eV": 3.66}, "ground_state": {"method": "r²SCAN", "program": "dft", "energy_above_hull_meV_per_atom": 0, "band_gap_eV": 2.67, "band_gap_with_spin_orbit_eV": 2.66, "magnetic_order": "none"}, "run_times": {"this_property": ["HSE06 single point (13 atoms, 4×4×4 k-mesh): 16 s on 16 vCPUs (Intel Xeon).", "HSE06 single point with band energies (13 atoms, 16 k-points, bands at 1 k-point): 5 s on 16 vCPUs (AMD EPYC).", "HSE06+SOC single point with band energies (13 atoms, 16 k-points, bands at 1 k-point): 58 s on 16 vCPUs (Intel Xeon).", "Together these used 21 vCPU-minutes."]}}